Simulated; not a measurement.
{"formula": "Ca3Cu8Zn", "space_group": "R3m", "property": "optical response and colour of a metal", "method": {"name": "r²SCAN", "program": "dft", "known_error": "In our tests on 21 metals, its reflectance near 633 nm missed the measured one by 4 percentage points in the median, but by 19 to 28 in copper, TiN and AuAl₂, and in an earlier test by 38 in VN."}, "notes": ["The spectrum is that of independent particles, without local fields or spin–orbit coupling. The free electrons' damping isn't calculated, but taken as 0.1 eV. The transitions between bands are smeared by 0.1 eV, and their lifetimes, which would smooth peaks and dips, are left out.", "A reflectance is a flat surface's at normal incidence, and the colour is that of its mirror reflection in daylight. They and ε are means over polarisations. The film is free-standing and has that mean ε, and the sunlight is AM1.5G. The sphere is far smaller than the wavelength, and a value for a range is a mean over photon energy.", "r²SCAN puts the filled d bands of Cu too high, so any transitions from them begin too low, in a true metal by some tenths of an eV.", "The lowest plasmon is taken as the first energy at which ε₁ rises through zero with an ε₂ under 2, or under 5 if that zero is sharp. The strongest peak of energy loss can lie far higher. Over 8 eV ε₁ often grazes zero, so the plasmon can be many eV wide, and another zero could have counted. Its energy hasn't been tested against measurement."], "structure": {"cell": {"a": 5.109, "c": 25.209}, "sites": [["Ca", "3a", 0, 0, 0], ["Ca", "3a", 0, 0, 0.1292], ["Ca", "3a", 0, 0, 0.5154], ["Cu", "3a", 0, 0, 0.3178], ["Cu", "3a", 0, 0, 0.8186], ["Cu", "9b", 0.168, 0.832, 0.3995], ["Cu", "9b", 0.1688, 0.8312, 0.9036], ["Zn", "3a", 0, 0, 0.6369]], "relaxed_in": "r²SCAN", "starting_structure": "a calculated one from the Alexandria database"}, "values": {"unscreened_plasma_energy_of_free_electrons_eV": 3.73, "least_unscreened_plasma_energy_over_polarisations_eV": 3.27, "polarisation_of_plasmon_and_onset": "along c", "lowest_plasmon_eV": 10.07, "interband_onset_eV": null, "reflectance_percent": {"450 nm": 52, "550 nm": 63, "633 nm": 65, "650 nm": 66}, "permittivity_at_633_nm": {"ε1": -9.2, "ε2": 12}, "interband_ε2": {"0.5 eV": 142, "0.75 eV": 60, "1 eV": 36, "1.25 eV": 21, "1.5 eV": 12, "2 eV": 12, "3 eV": 8.3, "5 eV": 5.0}, "plasmonic_quality_−ε1/ε2_at_633_nm": 0.76, "colour_CIELAB": {"L*": 83, "a*": 0, "b*": 10, "C*": 10}, "sunlight_absorbed_by_an_opaque_piece_percent": 30, "daylight_through_a_10_nm_film_percent": 37, "width_of_hyperbolic_range_eV": 0.0, "absorption_of_a_small_sphere_in_water_um2_per_um3": {"400 to 700 nm": 27, "700 to 1350 nm": 4.3}, "mean_interband_ε2_from_800_to_2500_nm": 46}, "ground_state": {"method": "r²SCAN", "program": "dft", "energy_above_hull_meV_per_atom": 69, "magnetic_order": "none"}, "notes_on_the_results": {"notes": ["The free electrons' plasma energy is 3.73 eV (3.3 across c and 4.5 along c). The plasmon is given for light polarised along c, where the crystal conducts best. With the transitions between bands, the lowest plasmon lies at 10.07 eV, where that polarisation's ε₁ rises through zero and ε₂, with the free electrons' part, is 1.2.", "For light polarised along c, the ε₂ of the transitions between bands is already over 1 at 0.3 eV, the lowest energy that is looked at, so no onset is given. A clear window, in which it stays under 1 just above the plasmon, is looked for only where the plasmon lies under 5 eV.", "At 633 nm, depending on the polarisation, it reflects 64% across c and 67% along c, a contrast of 3 points.", "The absorption of a small sphere of it in water has no strong, clear peak between 0.5 and 5 eV, but rises to 89 μm² per μm³ by 5 eV. The sphere's plasmon needs ε₁ near −3.5 and a small ε₂."]}, "run_times": {"this_property": ["r²SCAN single point with independent-particle optics (12 atoms, 392 k-points, 171 bands, k·p interpolation between the k-points): 4.5 min on 4 vCPUs (Intel Xeon)."]}}